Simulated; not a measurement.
{"material": "Fm-3m Pd(100) on Pnnm CrB₄(101)", "family": "joints between two conductors", "design": {"substrate": "CrB4", "film": "Pd", "fit": 1}, "method": "One abrupt interface between two stoichiometric slabs in vacuum, at 0 K, with the film strained to the substrate. Indices are on the axes of each space group's standard setting. Each crystal was relaxed beforehand in r²SCAN+rVV10 in VASP. The learned potential PET-MAD ranked its faces and endings, and with D3 chose the arrangement, and but for magnetic metals and some other magnets set the film's thinning and inner displacements and each slab's far face, which DFT holds as they are. r²SCAN+rVV10 in our DFT code (PAW, 480 eV, dipole correction) relaxed up to 6 Å on each side of the interface, and the same atoms of each slab alone, for up to three pairs of endings. The values are those of the pair with the highest work of separation less the cost of its two cuts, which is the potential's less what the bare slabs gain in DFT.", "check_against_measurements": {"summary": "The works were compared with published values for 30 pairs. The 6 pairs of solid elements, whose values rest on estimated surface energies, were 0.27 J/m² off (root mean square), but the 24 of a metal on a carbide, nitride or boride, mostly measured as liquid drops and then raised by 28% (the median by which the solid metals' calculated surface energies exceed their liquids' measured surface tensions), were 1.3 J/m² too high on average, and their differences hardly beat predicting none (1.15 against 1.26 J/m²). The work functions of 41 faces, nearly all of elements, were 0.31 eV off, and 0.11 eV too low on average. Works between other compounds, and the distance, are unchecked. About a fifth of the library was added after this comparison: most of its magnets, ordered alloys and semimetals, every crystal of over 24 atoms, and those with Pr, Nd or a noble gas.", "properties": {"work of separation": {"bar": "missed, with an error in a change of 1.18 J/m², against a bar of 0.45 and 1.44 for predicting no change", "least_change_taken_as_resolved": "1.45 J/m²"}, "contact potential": {"bar": "missed, with an error in a change of 0.41 eV, against a bar of 0.30 and 0.82 for predicting no change", "least_change_taken_as_resolved": "0.45 eV"}}}, "warnings": ["Nothing tests how far the two crystals would react in time, or whether this interface could be grown. Other faces, endings or oxygen contents can give very different values."], "substrate": {"formula": "CrB4", "space_group": "Pnnm", "lattice_lengths_A": [4.706, 5.452, 2.845], "face": "(101)", "cells_in_the_ending": 1, "outer_planes_before_relaxing": "B₄, Cr₂ at 0.5 Å, B₄ at 1.0 Å, B₄ at 2.5 Å", "on_the_relaxed_bare_face": "each element's outermost atom lies at a depth of 0.0 Å for B and 0.5 Å for Cr", "bare_work_function_eV": 5.34}, "film": {"formula": "Pd", "space_group": "Fm-3m", "lattice_lengths_A": [3.897, 3.897, 3.897], "face": "(100)", "cells_in_the_ending": 1, "outer_planes_before_relaxing": "Pd, Pd at 1.9 Å", "note": "The lattice lengths are the unstrained crystal's, and the bare levels the strained film's.", "bare_work_function_eV": 5.18}, "fit": "4 cells of Pd(100) on 1 of CrB₄(101), with [01-1] along [010], in 30.0 Å² and 74 atoms; the film is strained by −0.2% and −1.1% in the plane and +1.1% along its normal", "values": {"work_of_separation_J_per_m2": 3.92, "shortest_distance_across_A": 2.11, "contact_potential_eV": -0.15}, "standard_errors": {}, "definitions": {"work_of_separation_J_per_m2": "The energy to part the interface into two relaxed slabs, with the film still strained.", "shortest_distance_across_A": "The shortest distance between an atom of the substrate and one of the film.", "contact_potential_eV": "The film's work function less the substrate's, on the bare faces that join."}, "search": ["the learned potential PET-MAD, with D3's dispersion, relaxed 32 placings, and has a work of separation of 4.22 J/m² for this one", "CrB₄ ends, before relaxing and in one cell of its face, in B₄, Cr₂ at 0.5 Å, B₄ at 1.0 Å, B₄ at 2.5 Å"], "other_endings": [], "bonding": "shortest distance across 2.11 Å (Pd–B, the film's atom first); contacts within 1.17 times their covalent radii and 0.7 Å of both atoms' shortest: Pd–B 20.0 per nm² at 2.11–2.40 Å, Pd–Cr 6.7 per nm² at 2.66 Å", "structure": {"cell_A": [[5.452, 0.0, 0.0], [0.0, 5.499, 0.0], [0.0, 0.0, 35.84]], "symbols": "B B B B Cr Cr B B B B B B B B Cr Cr B B B B B B B B Cr Cr B B B B B B B B Cr Cr B B B B B B B B Cr Cr B B B B Pd Pd Pd Pd Pd Pd Pd Pd Pd Pd Pd Pd Pd Pd Pd Pd Pd Pd Pd Pd Pd Pd Pd Pd", "substrate_atoms": 50, "positions_from_the_learned_potential_A": [[3.67, 4.88, 6.82], [4.51, 2.12, 6.82], [2.05, 5.13, 6.99], [0.68, 2.38, 6.99], [0.0, 0.33, 7.3], [2.73, 3.08, 7.3], [3.45, 0.98, 7.5], [4.73, 3.73, 7.5], [1.75, 1.25, 7.67], [0.98, 4.0, 7.67], [3.71, 3.46, 9.07], [4.46, 0.71, 9.07], [2.02, 3.75, 9.24], [0.71, 1.0, 9.24], [5.45, 4.41, 9.66], [2.73, 1.66, 9.65], [3.44, 5.05, 10.04], [4.74, 2.3, 10.04], [1.74, 5.32, 10.18], [0.98, 2.57, 10.19], [3.71, 2.04, 11.51], [4.47, 4.79, 11.51], [2.01, 2.29, 11.66], [0.72, 5.04, 11.66], [0.0, 2.94, 12.05], [2.73, 0.19, 12.05], [3.44, 3.6, 12.45], [4.73, 0.85, 12.45], [1.74, 3.85, 12.6], [0.98, 1.1, 12.6], [3.71, 0.56, 13.93], [4.47, 3.31, 13.93], [2.0, 0.8, 14.08], [0.72, 3.55, 14.08], [0.0, 1.47, 14.46], [2.72, 4.22, 14.46], [3.44, 2.13, 14.88], [4.73, 4.88, 14.88], [1.74, 2.39, 15.05], [0.98, 5.14, 15.05], [3.71, 4.57, 16.39], [4.46, 1.82, 16.39], [2.01, 4.87, 16.56], [0.71, 2.12, 16.56], [5.44, 5.49, 16.86], [2.73, 2.74, 16.86], [3.39, 0.65, 17.19], [4.78, 3.4, 17.19], [1.71, 0.96, 17.46], [1.01, 3.7, 17.46], [4.08, 2.54, 29.02], [2.71, 3.91, 27.08], [4.08, 2.54, 25.13], [2.71, 3.91, 23.17], [4.09, 2.53, 21.21], [2.58, 3.89, 19.22], [1.35, 2.54, 29.02], [5.44, 3.91, 27.08], [1.35, 2.54, 25.13], [5.43, 3.91, 23.18], [1.36, 2.52, 21.22], [5.28, 3.9, 19.21], [4.08, 5.29, 29.02], [2.71, 1.16, 27.08], [4.08, 5.29, 25.13], [2.72, 1.16, 23.18], [4.07, 5.28, 21.21], [2.88, 1.15, 19.21], [1.35, 5.29, 29.02], [5.44, 1.16, 27.08], [1.35, 5.29, 25.13], [5.45, 1.16, 23.17], [1.35, 5.27, 21.22], [0.13, 1.14, 19.23]], "relaxed_positions_A": [[3.67, 4.88, 6.82], [4.51, 2.12, 6.82], [2.05, 5.13, 6.99], [0.68, 2.38, 6.99], [0.0, 0.33, 7.3], [2.73, 3.08, 7.3], [3.45, 0.98, 7.5], [4.73, 3.73, 7.5], [1.75, 1.25, 7.67], [0.98, 4.0, 7.67], [3.71, 3.46, 9.07], [4.46, 0.71, 9.07], [2.02, 3.75, 9.24], [0.71, 1.0, 9.24], [5.45, 4.41, 9.66], [2.73, 1.66, 9.65], [3.44, 5.05, 10.04], [4.74, 2.3, 10.04], [1.74, 5.32, 10.18], [0.98, 2.57, 10.19], [3.71, 2.04, 11.51], [4.47, 4.79, 11.51], [2.01, 2.29, 11.66], [0.72, 5.04, 11.66], [0.0, 2.94, 12.05], [2.73, 0.19, 12.05], [3.44, 3.6, 12.45], [4.73, 0.85, 12.45], [1.74, 3.85, 12.6], [0.98, 1.1, 12.6], [3.71, 0.57, 13.94], [4.47, 3.32, 13.94], [2.0, 0.82, 14.09], [0.72, 3.57, 14.09], [0.0, 1.48, 14.47], [2.72, 4.23, 14.47], [3.45, 2.14, 14.88], [4.73, 4.89, 14.88], [1.74, 2.4, 15.05], [0.99, 5.15, 15.05], [3.71, 4.59, 16.42], [4.46, 1.84, 16.42], [2.01, 4.88, 16.58], [0.71, 2.13, 16.58], [5.45, 5.5, 16.85], [2.73, 2.75, 16.85], [3.4, 0.67, 17.22], [4.78, 3.42, 17.22], [1.72, 0.97, 17.47], [1.01, 3.72, 17.47], [4.09, 2.58, 29.07], [2.72, 3.96, 27.13], [4.09, 2.58, 25.17], [2.72, 3.96, 23.21], [4.09, 2.57, 21.25], [2.63, 3.95, 19.22], [1.36, 2.58, 29.07], [5.45, 3.96, 27.13], [1.36, 2.58, 25.17], [5.45, 3.96, 23.23], [1.36, 2.58, 21.24], [5.33, 3.94, 19.24], [4.09, 5.33, 29.07], [2.72, 1.21, 27.13], [4.09, 5.33, 25.17], [2.72, 1.21, 23.23], [4.08, 5.32, 21.25], [2.84, 1.19, 19.24], [1.36, 5.33, 29.07], [5.45, 1.21, 27.13], [1.36, 5.33, 25.17], [5.45, 1.21, 23.21], [1.35, 5.33, 21.24], [0.09, 1.2, 19.22]], "largest_force_eV_per_A": 0.061}, "run_times": ["structure search with the learned potential PET-MAD and D3 (74 atoms): 97 s on 16 vCPUs (Intel Xeon).", "r²SCAN+rVV10 relaxation of a slab in our DFT code, 3 runs (24 to 74 atoms): 19 to 162 s each on 16 vCPUs (AMD EPYC).", "r²SCAN+rVV10 single point of a slab in our DFT code, 3 runs (24 to 74 atoms): 20 to 97 s each on 16 vCPUs (AMD EPYC)."]}